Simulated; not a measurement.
{"formula": "MgCd4S5", "space_group": "I-4", "property": "band gap under pressure", "method": {"name": "r²SCAN+rVV10, from cells of slightly less and more volume with the shape and atoms relaxed, at 0 K", "program": "dft", "known_error": "In our tests of r²SCAN on nine mostly stiff crystals without moments, the gap's dE/d ln V was on average 1.0 eV from the measured one and its dE/dP 7 meV per GPa, though a soft crystal's error per GPa can be many times that."}, "notes": ["The remaining notes are on the crystal's structure and ground state.", "The gap in r²SCAN+rVV10 is typically 20 to 30% too narrow, by our tests."], "values": {"gap_slope_with_pressure_meV_per_GPa": 44.3, "gap_slope_with_log_volume_eV": -2.77, "least_direct_gap_slope_with_log_volume_eV": -2.77, "hydrostatic_bulk_modulus_GPa": 62.6}, "structure": {"cell": {"a": 9.181, "c": 5.81}, "sites": [["Mg", "2a", 0, 0, 0], ["Cd", "8g", 0.1005, 0.2981, 0.5008], ["S", "2c", 0, 0.5, 0.25], ["S", "8g", 0.0966, 0.8053, 0.7585]], "relaxed_in": "r²SCAN+rVV10", "starting_structure": "a calculated one, made by putting other elements into a structure from the Materials Project or the Crystallography Open Database and relaxing it with the learned potential PET-OMat"}, "ground_state": {"method": "r²SCAN+rVV10", "program": "dft", "energy_above_hull_meV_per_atom": 14, "band_gap_eV": 1.98, "magnetic_order": "none"}, "notes_on_the_results": {"notes": ["With 2% less and more volume (steps of 0.02 in ln V), and the shape and atoms relaxed, the pressure changes by +1.31 and −1.20 GPa, which is a bulk modulus of 62.6 GPa. Each 1% of volume changes a by 0.34% and c by 0.32%.", "The r²SCAN+rVV10 gap changes by +55 meV when squeezed and by −56 meV when stretched, so dE/d ln V is −2.77 eV and dE/dP is 44.3 meV per GPa.", "The gap stays direct, so the least direct gap has nearly the same slope."]}, "run_times": {"this_property": ["r²SCAN+rVV10 relaxation in a fixed cell, 5 runs (10 atoms, 160 k-points): from 7 s to 12 s (both of those: 1 step) on 16 vCPUs (AMD EPYC), summing to 50 s.", "r²SCAN+rVV10 single point with band energies, 3 runs (10 atoms, 45 k-points, bands at 26 k-points): 13 to 15 s each on 4 vCPUs (AMD EPYC), summing to 42 s.", "Together these used 16 vCPU-minutes."]}}